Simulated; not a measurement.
{"formula": "ZrPtIn", "space_group": "P-62c", "property": "orbital make-up of the electronic states", "method": {"name": "r²SCAN, with Löwdin's projections of the states", "program": "our DFT code", "known_error": "In our tests on 61 crystals, our DFT code and VASP agreed within 0.05 eV on a centre and 1 point on a share nine times in ten, but another choice of orbitals often changes a share by 10 to 60% of itself, and typically moves a centre by 0.1 eV, or by 0.3 for an early metal's d and 0.7 for a metal's p."}, "notes": ["Our DFT code projects the states on free atoms' orbitals, made orthogonal by Löwdin's method, and our own script averages over energy, so counts and shares are approximate.", "A shell's centre is the mean energy of the middle 80% of its filled states, over all its element's atoms, and its marks are the means around their 10% and 90% points. Its count includes its share of the bonds, so a formally empty shell has one too.", "Energies are from the Fermi level, and states are counted down to −12 eV, or −17 for Zr 4d, In 5s and In 5p. A shell may have gaps between its marks, so its centre is a mean and needn't be a level. Weight in a distant band can pull a mark far out, and the centre too.", "Densities of states are of both spins, and are converged to about 5%, except beside narrow peaks and in dips. Those at the Fermi level are averaged over about 0.1 eV, so beside a steep edge they take in its tail.", "The rest of the states lies in shells that aren't named, such as most elements' outer s, or in no orbital, as between the atoms. Most metals' empty p shells aren't projected on, so their neighbours' counts and shares take in part of that weight.", "These states are calculated without spin–orbit coupling, which would split In 5p and Pt 5d."], "caution": "The crystal's structure or ground state is in some doubt; see the notes after the results.", "structure": {"cell": {"a": 7.458, "c": 7.29}, "sites": [["Zr", "6h", 0.019, 0.4088, 0.25], ["Pt", "2b", 0, 0, 0.25], ["Pt", "4f", "1/3", "2/3", 0.5364], ["In", "6g", 0.7309, 0, 0]], "relaxed_in": "r²SCAN", "starting_structure": "a calculated one from the Open Quantum Materials Database"}, "values": {"filled_shells": {"Zr 4d": {"electrons_per_atom": 2.9, "centre_eV": -2.44, "lower_mark_eV": -5.6, "upper_mark_eV": -0.4}, "Pt 5d": {"electrons_per_atom": 8.9, "centre_eV": -3.85, "lower_mark_eV": -5.0, "upper_mark_eV": -2.4}, "In 5s": {"electrons_per_atom": 1.1, "centre_eV": -6.43, "lower_mark_eV": -8.6, "upper_mark_eV": -2.2}, "In 5p": {"electrons_per_atom": 2.4, "centre_eV": -3.1, "lower_mark_eV": -6.5, "upper_mark_eV": -0.6}}, "states_at_the_fermi_level_per_eV_per_atom": 0.35, "mean_states_per_eV_per_atom_in_ranges_from_the_fermi_level": {"−1.5 to 0 eV": 0.59, "−0.3 to 0 eV": 0.42, "0 to 0.3 eV": 0.25, "0 to 1.5 eV": 0.61}, "shares_at_the_fermi_level_percent": {"Zr 4d": 59, "In 5p": 15, "Pt 5d": 14, "In 5s": 1, "the rest": 11}, "states_at_the_fermi_level_per_eV_per_atom_of_its_element": {"Zr 4d": 0.62, "Pt 5d": 0.15, "In 5s": 0.013, "In 5p": 0.16}}, "ground_state": {"method": "r²SCAN", "program": "our DFT code", "energy_above_hull_meV_per_atom": 0, "magnetic_order": "none"}, "notes_on_the_results": {"notes": ["Within 1.5 eV of the Fermi level the density of states, per eV and atom and averaged over about 0.1 eV, is highest (1.03) at +1.45 eV. Within 1.5 eV of the Fermi level it is lowest (0.18) at +0.25 eV.", "The remaining notes are on the crystal's structure and ground state.", "Learned potentials relaxed some other structures of this formula and put them higher, and DFT didn't calculate them, so one may still be lower.", "Spin–orbit coupling takes the ground state's density of states at the Fermi level from 0.35 to 0.26 per eV per atom."]}, "run_times": {"this_property": ["Our DFT code, r²SCAN single point with density of states (18 atoms, 180 k-points, 900-point k-mesh for the density of states): 56 s on 16 vCPUs (AMD EPYC)."]}}